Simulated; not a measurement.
{"formula": "NaScPuBr6", "space_group": "P-31c", "property": "relaxed structure and formation energy", "method": {"name": "r²SCAN+rVV10", "program": "dft", "known_error": "On compounds of Pa to Cm in our tests, with or without rVV10, it missed over 50 measured formation enthalpies by 0.07 to 0.08 eV per atom and 147 volumes by 2.2% on average."}, "notes": ["A learned potential took the relaxation's first steps, and DFT finished it. No distortion of lower symmetry was looked for, except any that an order of spins or orbitals brings, so the crystal may be unstable against one.", "The values with spin–orbit coupling rest on a further run, with no atom moved and the spins started along c. All the others leave it out. With Pa to Cm we haven't tested the coupling's effect on the formation energy against measurement, and it can differ much between functionals and between programs.", "The hull is built from a list of measured and predicted phases of these elements, in the same method. Most of those were relaxed by a learned potential and then loosely by DFT, which in a few left the potential's cell as it was.", "In our tests the cohesive energies of 22 transition metals missed by 0.4 eV per atom on average, and a compound carries its elements' errors in proportion.", "In our tests the cohesive energies of Th to Cm missed by up to 1 eV per atom.", "The density takes Pu's mass number as 244.", "Our list of phases has no other structure of this formula, so none was compared.", "A partly filled 5f shell has several states in r²SCAN, and a calculation can end in one that is up to 0.1 eV per atom above the lowest, with another gap and another ranking of the magnetic orders.", "The moments on plutonium are the spins alone, without the orbital moment, which opposes the spin and is usually as large or larger. The real moments on plutonium, and their order, may be quite different, or they may vanish. With five 5f electrons plutonium's real moment is about 1 μB at most, and with six it is zero, so a larger spin here doesn't mean a larger real moment.", "Plutonium has no stable isotope, so this crystal is radioactive.", "r²SCAN+rVV10 can choose the wrong magnetic order, or give one to a crystal that really has none."], "caution": "Some of these results are doubtful; see the notes after them.", "values": {"formation_energy_eV_per_atom": -1.865, "energy_above_hull_meV_per_atom": 24, "cohesive_energy_eV_per_atom": 3.86, "band_gap_eV": 0.19, "gap_is_direct": false, "least_direct_gap_eV": 0.24, "density_g_per_cm3": 4.7, "volume_Å3_per_atom": 31.04, "magnetic_order": "ferromagnetic", "kind_of_order_is_decided_in_this_method": false, "net_moment_μB_per_formula_unit": 6.0, "formation_energy_with_spin_orbit_eV_per_atom": -1.834, "band_gap_with_spin_orbit_eV": 0.13, "dimensions_of_bonding": 3, "is_polar": false, "nearest_neighbours_Å": {"Sc–Br": 2.68, "Pu–Br": 2.94, "Na–Br": 2.95}, "neighbours": {"Na": "6 Br at 2.95 Å [NaBr₆ octahedron, angles 87 to 93°]", "Sc": "6 Br at 2.68 Å [ScBr₆ octahedron]", "Pu": "6 Br at 2.94 Å [PuBr₆ octahedron, angles 81 to 94°]", "Br": "1 Sc at 2.68 Å, 1 Pu at 2.94 Å and 1 Na at 2.95 Å"}, "lowest_mixture_of_other_formulas": [{"formula": "NaSc2Br6", "space_group": "P31c", "share_of_atoms": 0.5, "formation_energy_eV_per_atom": -1.871, "structure_is_by_analogy": true}, {"formula": "Pu2Br5", "space_group": "P2_1/m", "share_of_atoms": 0.389, "formation_energy_eV_per_atom": -1.935, "structure_is_by_analogy": true}, {"formula": "NaBr", "space_group": "Fm-3m", "share_of_atoms": 0.111, "formation_energy_eV_per_atom": -1.8, "structure_is_from": "the Materials Project"}], "energy_above_that_mixture_meV_per_atom": 24}, "structure": {"cell": {"a": 7.127, "c": 12.7}, "sites": [["Na", "2b", 0, 0, 0], ["Sc", "2c", "1/3", "2/3", 0.25], ["Pu", "2d", "2/3", "1/3", 0.25], ["Br", "12i", 0.029, 0.3603, 0.1264]], "relaxed_in": "r²SCAN+rVV10", "before_relaxation": {"source": "a calculated one from the Alexandria database", "space_group": "P-31c", "cell": {"a": 7.174, "c": 13.366}, "sites": [["Na", "2b", 0, 0, 0], ["Sc", "2c", "1/3", "2/3", 0.25], ["Pu", "2d", "2/3", "1/3", 0.25], ["Br", "12i", 0.0267, 0.3623, 0.131]]}}, "notes_on_the_results": {"notes": ["Through its 6 Br, Na shares corners with 6 Sc and 6 Pu. Through its 6 Br, Sc shares edges with 3 Pu, and corners with 6 Na. Through its 6 Br, Pu shares edges with 3 Sc, and corners with 6 Na.", "The formation energy is relative to bcc Na, hcp Sc (ferromagnetic in r²SCAN+rVV10, unlike the real metal; the moments lower that metal by about 40 meV per Sc atom), distorted δ-Pu (not its usual form, antiferromagnetic in r²SCAN+rVV10, unlike the real metal) and solid Br₂.", "The magnetic order is undecided, since the lowest states are too close to rank with confidence.", "A distortion to a lower symmetry strains the crystal by up to 0.7% and shifts atoms by up to 0.05 Å, which is averaged out in the structure that is given.", "The band gap is indirect, from Γ to L. Both edges of the gap belong to the majority spin. The least direct gap within one spin lies at a point near k = (0.37, 0.14, 0.17). r²SCAN puts the filled 5f levels of plutonium too high and the empty ones too low, so the real gap may be much wider than r²SCAN's, as it was by 1.5 to 2 eV in our tests of three dioxides. Here k is in the reciprocal axes of the conventional cell.", "Spin–orbit coupling changes the gap by at most a third, and on average narrows the direct gaps by under a third of the least one, so the bands are taken not to be inverted by it."]}, "run_times": {"relaxation_and_ground_state": ["The learned potential PET-OMat, first guess at the structure, which DFT may not use (18 atoms): 8 s on 4 vCPUs (Intel Xeon).", "r²SCAN+rVV10 single point, 18 runs (spin-polarised): from 16 s (18 atoms, 4×4×4 k-mesh, light settings) to 13 min (36 atoms, 54 k-points) on 16 vCPUs, summing to 48 min.", "r²SCAN+rVV10 relaxation, 2 runs (spin-polarised, 6 steps): 2.9 min (18 atoms, 48 k-points) and 9.0 min (36 atoms, 16 k-points) on 16 vCPUs (Intel Xeon).", "r²SCAN+rVV10 single point with band energies, 3 runs (18 atoms, spin-polarised): from 80 s (24 k-points, bands at 16 k-points) to 2.6 min (75 k-points, bands at 80 k-points) on 16 vCPUs (Intel Xeon), summing to 6.0 min.", "r²SCAN+rVV10+SOC single point with band energies, 2 runs (18 atoms, 24 k-points): 8.1 min (bands at 16 k-points) and 60 min (with a search for the band edges over many further k-points) on 16 vCPUs (Intel Xeon).", "Together these used 36 vCPU-hours."]}}